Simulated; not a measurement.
{"formula": "Bi", "space_group": "R-3m", "property": "the elastic constants, and the bulk, shear and Young's moduli", "method": {"name": "small strains, starting from the crystal as relaxed in LAK", "program": "VASP 6.6.1", "run_in": "LAK", "as_run": ["VASP strained the relaxed crystal, in LAK."], "by_quantity": ["bulk modulus: LAK, Hill's mean"], "in_general": "The cell is strained slightly along each independent direction, its atoms are relaxed, and the elastic constants are read from the stresses, in the ground state's own method and magnetic order. The moduli are Hill's means for a dense polycrystal at 0 K. They say how a perfect crystal gives at first, and nothing of when it yields or breaks. Our DFT code, VASP or ABINIT gives the forces and stresses, and our own scripts fit the constants to them. Outside our DFT code they also relax the atoms, and they correct VASP's stress for its cutoff."}, "notes": ["VASP strained the relaxed crystal, in LAK."], "caution": "Some of these results are doubtful; see the notes after them.", "values": {"bulk_modulus_in_GPa": 20, "shear_modulus_in_GPa": 9, "Young's_modulus_in_GPa": 23}, "structure": {"cell": {"a": 4.62, "c": 13.785}, "sites": [["Bi", "6c", 0, 0, 0.2259]], "relaxed_in": "LAK", "starting_structure": "a measured one from the Crystallography Open Database"}, "notes_on_the_results": {"notes": ["Elastic constants in GPa (atoms relaxed under strains of about 2%, x along a and y in the plane of a and b): C₁₁ = 52.8, C₁₂ = 17.4, C₁₃ = 13.2, C₃₃ = 17.3, C₄₄ = 4.8, C₁₄ = −3.3.", "A polycrystal, by Hill's mean: bulk modulus 20.0 GPa, shear modulus 8.6 GPa, Young's modulus 22.6 GPa, Poisson's ratio 0.31. The crystal is so anisotropic that the mean is only a rough guide, since Reuss's and Voigt's bounds put the bulk modulus between 16.6 and 23.4 GPa and the shear modulus between 6.5 and 10.7 GPa."]}, "run_times": {"this_calculation": ["The learned potential PET-OMat, finite-difference Hessian to precondition DFT's relaxation, 4 runs (2 atoms): 9 to 10 s each on 4 vCPUs (AMD EPYC), summing to 38 s.", "VASP, LAK relaxation in a fixed cell for the elastic constants, 4 runs (2 atoms, 18×18×18 k-mesh): from 12 min (3 steps) to 18 min (4 steps) on 32 vCPUs, summing to 58 min.", "Together these used 31 vCPU-hours."]}}